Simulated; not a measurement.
{"formula": "NiCl2", "space_group": "R-3m", "property": "refractive index and optical absorption", "method": {"name": "r²SCAN+U+rVV10 by independent particles, moved to HSE06's gap, without excitons, local fields, phonons or spin–orbit coupling", "program": "dft", "known_error": "We have no test on magnets, and in our tests on 54 other crystals with direct gaps over 1.2 eV, it missed the refractive index measured below the gap by 3% on average."}, "notes": ["In a magnet one shift for all transitions is crude, and those within an ion's own shell, which colour many such crystals, are missing. Local fields would lower the index and the absorption most for light polarised perpendicular to its layers. In our tests on four layered semiconductors, that index less the one within the layers was 0.2 to 0.6 too high, so a large birefringence may be half the real one, and a small one many times too small or of the wrong sign.", "The onsets share the error of HSE06's gap. In our tests on 44 magnetic insulators of 3d metals, HSE06 missed the measured gap, mostly an edge of absorption, by 0.7 eV on average, and was usually too wide.", "The remaining notes are on the crystal's structure and ground state.", "In our tests on five chlorides and bromides, the gap in r²SCAN with a U was up to 1.5 eV too narrow.", "r²SCAN+U+rVV10 can choose the wrong magnetic order, or give one to a crystal that really has none."], "structure": {"cell": {"a": 3.467, "c": 17.229}, "sites": [["Ni", "3a", 0, 0, 0], ["Cl", "6c", 0, 0, 0.2562]], "relaxed_in": "r²SCAN+U+rVV10 (U = 2.4 eV on Ni)", "starting_structure": "a measured one from the Crystallography Open Database"}, "values": {"refractive_index_at_long_wavelengths": 1.92, "electronic_permittivity": 3.7, "refractive_index_at_589_nm": 1.97, "refractive_index_at_589_nm_by_polarisation": {"across c": 1.99, "along c": 1.91}, "birefringence_at_long_wavelengths": 0.069, "birefringence_at_589_nm": 0.077, "abbe_number": 30, "onset_of_direct_absorption_at_1_per_μm_eV": 4.56, "onset_above_band_gap_eV": 0.32, "onset_of_direct_absorption_at_10_per_μm_eV": 4.77, "direct_absorption_at_589_nm_per_μm": 0, "efficiency_of_an_ideal_solar_cell_0.5_μm_thick_by_direct_absorption_percent": 0.0}, "ground_state": {"method": "r²SCAN+U+rVV10", "program": "dft", "energy_above_hull_meV_per_atom": 0, "magnetic_order": "antiferromagnetic"}, "notes_on_the_results": {"notes": ["Every transition is moved up by 1.03 eV, which makes the least direct gap 4.35 eV, as in HSE06. The band gap in HSE06 is 4.24 eV, and without phonons nothing is absorbed between the two.", "The transition across r²SCAN+U+rVV10's least direct gap is forbidden or nearly so: its Kane energy 2|p|²/m is under 0.01 eV. The first transition at that point whose mean Kane energy is 1 eV or more lies 0.89 eV higher.", "The polarisations' onsets lie close together: their spread, from where one reaches 1 per μm to where all do, is 0.06 eV.", "Up to 11 eV, the mean ε₂, smoothed, has peaks of 4.1 at 5.2 eV, 1.8 at 6.5 eV, 1.8 at 8.4 eV and 7.1 at 9.7 eV."]}, "run_times": {"this_property": ["HSE06 single point with band energies (6 atoms, 49 k-points, bands at 6 k-points, spin-polarised): 14 s on 16 vCPUs (AMD EPYC).", "r²SCAN+U+rVV10 single point with independent-particle optics, 2 runs (6 atoms, 392 k-points, spin-polarised): 24 s (1 k-point for the optics, 22 empty bands) and 2.5 min (34 empty bands) on 4 vCPUs (AMD EPYC).", "Together these used 15 vCPU-minutes."]}}